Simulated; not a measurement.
{"formula": "Li4Hg3Bi", "space_group": "I4/mmm", "property": "optical response and colour of a metal", "method": {"name": "r²SCAN", "program": "dft", "known_error": "In our tests on 21 metals, its reflectance near 633 nm missed the measured one by 4 percentage points in the median, but by 19 to 28 in copper, TiN and AuAl₂, and in an earlier test by 38 in VN."}, "notes": ["The spectrum is that of independent particles, without local fields or spin–orbit coupling. The free electrons' damping isn't calculated, but taken as 0.1 eV. The transitions between bands are smeared by 0.1 eV, and their lifetimes, which would smooth peaks and dips, are left out.", "A reflectance is a flat surface's at normal incidence, and the colour is that of its mirror reflection in daylight. They and ε are means over polarisations. The film is free-standing and has that mean ε, and the sunlight is AM1.5G. The sphere is far smaller than the wavelength, and a value for a range is a mean over photon energy.", "The lowest plasmon is taken as the first energy at which ε₁ rises through zero with an ε₂ under 2, or under 5 if that zero is sharp. The strongest peak of energy loss can lie far higher. Over 8 eV ε₁ often grazes zero, so the plasmon can be many eV wide, and another zero could have counted. Its energy hasn't been tested against measurement."], "structure": {"cell": {"a": 4.932, "c": 13.004}, "sites": [["Li", "8g", 0, 0.5, 0.1252], ["Hg", "2a", 0, 0, 0], ["Hg", "4e", 0, 0, 0.2477], ["Bi", "2b", 0, 0, 0.5]], "relaxed_in": "r²SCAN", "starting_structure": "a calculated one from the Alexandria database"}, "values": {"unscreened_plasma_energy_of_free_electrons_eV": 5.16, "least_unscreened_plasma_energy_over_polarisations_eV": 2.6, "polarisation_of_plasmon_and_onset": "across c", "lowest_plasmon_eV": 9.94, "interband_onset_eV": null, "reflectance_percent": {"450 nm": 74, "550 nm": 75, "633 nm": 74, "650 nm": 74}, "permittivity_at_633_nm": {"ε1": -20, "ε2": 24}, "interband_ε2": {"0.5 eV": 26, "0.75 eV": 30, "1 eV": 28, "1.25 eV": 44, "1.5 eV": 68, "2 eV": 23, "3 eV": 6.9, "5 eV": 3.1}, "plasmonic_quality_−ε1/ε2_at_633_nm": 0.82, "colour_CIELAB": {"L*": 89, "a*": -1, "b*": 1, "C*": 1}, "sunlight_absorbed_by_an_opaque_piece_percent": 28, "daylight_through_a_10_nm_film_percent": 19, "width_of_hyperbolic_range_eV": 0.09, "absorption_of_a_small_sphere_in_water_um2_per_um3": {"400 to 700 nm": 13, "700 to 1350 nm": 3.0}, "mean_interband_ε2_from_800_to_2500_nm": 39}, "ground_state": {"method": "r²SCAN", "program": "dft", "energy_above_hull_meV_per_atom": 25, "magnetic_order": "none"}, "notes_on_the_results": {"notes": ["The free electrons' plasma energy is 5.16 eV (6.0 across c and 2.6 along c). The plasmon is given for light polarised across c, where the crystal conducts best. That polarisation's ε₁ first rises through zero at 1.04 eV, but with an ε₂ of 27 that is too damped to count as a plasmon. The lowest zero that is sharp, or has little loss, is the plasmon at 9.94 eV.", "Up to 8 eV, the mean ε₂ of the transitions between bands has local peaks of 70 at 1.5 eV and 3.7 at 5.4 eV. For light polarised across c, the ε₂ of the transitions between bands is already over 1 at 0.3 eV, the lowest energy that is looked at, so no onset is given. A clear window, in which it stays under 1 just above the plasmon, is looked for only where the plasmon lies under 5 eV.", "At 633 nm, depending on the polarisation, it reflects 72% across c and 77% along c, a contrast of 5 points.", "Between 0.5 and 5 eV, a small sphere of it in water absorbs with its most prominent peak at 4.41 eV, where its cross-section for each volume is 201 μm² per μm³ and ε is −3.5 + 1.8i for the polarisation that absorbs most. The sphere's plasmon needs ε₁ near −3.5 and a small ε₂.", "From 0.39 eV to 0.48 eV the crystal is hyperbolic: ε₁ is negative for one polarisation and positive for another, and in both larger in size than ε₂. The loss matters least at 0.43 eV, where ε is −169 + 59i across c and 51 + 48i along c. Its lower end is set by the positive ε₁, and just beyond it ε is 43 + 43i along c. Its upper end is set by the positive ε₁, and just beyond it ε is 54 + 55i along c."]}, "run_times": {"this_property": ["r²SCAN single point with independent-particle optics (8 atoms, 400 k-points, 200-point k-mesh for the optics, 91 bands, k·p interpolation between the k-points): 64 s on 4 vCPUs (Intel Xeon)."]}}